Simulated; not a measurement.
{"formula": "Ba2SnTe2F2", "space_group": "P-4m2", "property": "relaxed structure and formation energy", "method": {"name": "r²SCAN+rVV10", "program": "dft"}, "notes": ["A learned potential took the relaxation's first steps, and DFT finished it. No distortion of lower symmetry was looked for, except any that an order of spins or orbitals brings, so the crystal may be unstable against one.", "The values with spin–orbit coupling rest on a further run, with no atom moved. All the others leave it out.", "The hull is built from a list of measured and predicted phases of these elements, in the same method. Most of those were relaxed by a learned potential and then loosely by DFT, which in a few left the potential's cell as it was.", "A label such as F1 counts that element's sites, in the structure's order.", "The formation energy is relative to bcc Ba, grey Sn, trigonal Te and F₂ molecules.", "Our list of phases has no other structure of this formula, so none was compared.", "Without spin–orbit coupling, a narrow gap in r²SCAN+rVV10 of a compound of Sb, Te, Hg or Tl can be too wide as well as too narrow.", "With spin–orbit coupling a gap in r²SCAN+rVV10 is usually too narrow, so it needn't be nearer the real one than the gap without."], "structure": {"cell": {"a": 4.496, "c": 10.56}, "sites": [["Ba", "2g", 0, 0.5, 0.3661], ["Sn", "1a", 0, 0, 0], ["Te", "2g", 0, 0.5, 0.7986], ["F", "1c", 0.5, 0.5, 0.5], ["F", "1d", 0, 0, 0.5]], "relaxed_in": "r²SCAN+rVV10", "before_relaxation": {"source": "a calculated one from the Open Quantum Materials Database", "space_group": "P-4m2", "cell": {"a": 4.496, "c": 10.698}, "sites": [["Ba", "2g", 0, 0.5, 0.3639], ["Sn", "1a", 0, 0, 0], ["Te", "2g", 0, 0.5, 0.8022], ["F", "1c", 0.5, 0.5, 0.5], ["F", "1d", 0, 0, 0.5]]}}, "values": {"formation_energy_eV_per_atom": -2.424, "energy_above_hull_meV_per_atom": 84, "cohesive_energy_eV_per_atom": 4.52, "band_gap_eV": 1.19, "gap_is_direct": false, "least_direct_gap_eV": 1.54, "density_g_per_cm3": 5.34, "volume_Å3_per_atom": 30.5, "magnetic_order": "none", "formation_energy_with_spin_orbit_eV_per_atom": -2.42, "band_gap_with_spin_orbit_eV": 0.98, "least_direct_gap_with_spin_orbit_eV": 1.49, "dimensions_of_bonding": 3, "is_polar": false, "nearest_neighbours_Å": {"Ba–F": 2.66, "Sn–Te": 3.09}, "neighbours": {"Ba": "4 F at 2.66 Å and 4 Te at 3.62 Å [BaF₄Te₄ square antiprism]", "Sn": "4 Te at 3.09 Å [SnTe₄ tetrahedron, angles 93 to 118°]", "Te": "2 Sn at 3.09 Å (93° apart) and 4 Ba at 3.62 Å", "F1": "4 Ba at 2.66 Å", "F2": "4 Ba at 2.66 Å"}, "lowest_mixture_of_other_formulas": [{"formula": "Ba2TeF2", "space_group": "I4/mmm", "share_of_atoms": 0.714, "formation_energy_eV_per_atom": -3.399, "structure_is_from": "Alexandria"}, {"formula": "SnTe", "space_group": "Fm-3m", "share_of_atoms": 0.286, "formation_energy_eV_per_atom": -0.283, "structure_is_from": "the Materials Project"}], "energy_above_that_mixture_meV_per_atom": 84}, "notes_on_the_results": {"notes": ["Through its 4 Te and 4 F, Ba shares faces with 4 Ba, edges with 4 Ba and 2 Sn, and corners with 4 Ba and 4 Sn. Through its 4 Te, Sn shares edges with 4 Ba, and corners with 8 Ba and 4 Sn (Sn–Te–Sn 93°).", "No moments survive from a start with parallel spins.", "The band gap is indirect, from a point near k = (0.16, 0.16, 0.08) to M. The least direct gap lies at Z. Here k is in the reciprocal axes of the conventional cell."], "on_the_method": {"known_error": "On compounds with a large volume per atom in our tests, it missed measured formation enthalpies by 0.06 eV per atom and volumes by 1.7% on average. Its competing phases and elements may have used any of our builds. Put on one zero, their energies agreed within 0.13 meV per atom in nine of ten, but about one magnetic run in fifty ended in another state."}}, "run_times": {"relaxation_and_ground_state": ["The learned potential PET-MAD, first guess at the structure, which DFT may not use (7 atoms): 9 s on 4 vCPUs (AMD EPYC).", "r²SCAN+rVV10 single point, 3 runs (7 atoms): from 7 s (32 k-points) to 16 s (75 k-points, spin-polarised) on 4 vCPUs (AMD EPYC), summing to 36 s.", "r²SCAN+rVV10 relaxation (7 atoms, 75 k-points, 5 steps): 15 s on 4 vCPUs (AMD EPYC).", "r²SCAN+rVV10 single point with band energies, 3 runs (7 atoms, 75 k-points): from 11 s (bands at 12 k-points) to 14 s (bands at 42 k-points) on 4 vCPUs (AMD EPYC), summing to 37 s.", "r²SCAN+rVV10+SOC single point with band energies (7 atoms, 32 k-points, bands at 11 k-points): 20 s on 4 vCPUs (AMD EPYC).", "r²SCAN+rVV10+SOC single point with band energies (7 atoms, 32 k-points, with a search for the band edges over many further k-points): 12 s on 16 vCPUs (AMD EPYC).", "Together these used 11 vCPU-minutes."]}}